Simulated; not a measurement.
{"formula": "Yb4YO(BO3)3", "space_group": "Cm", "property": "electric field gradients and quadrupole couplings", "method": {"name": "r²SCAN", "program": "dft", "known_error": "In our tests on 74 crystals, 83 quadrupole couplings of various elements lay typically 10% from the measured ones, and within 25% four times in five, though small ones can be far off."}, "notes": ["The gradients are for atoms at rest. Vzz is the tensor's principal value of largest size. A coupling is the size of eQVzz/h, for the isotope's tabulated quadrupole moment Q (Stone, IAEA, INDC(NDS)-0833, 2021). A site's number counts its element's sites in the structure's order.", "Spin–orbit coupling is left out, which can move the gradients at and beside Yb. In our tests it moved some heavy elements' by next to nothing, and Bi's in Bi₂Se₃ by over half.", "The remaining notes are on the crystal's structure and ground state.", "r²SCAN binds trivalent Yb too weakly, by about 0.6 eV for each Yb atom beyond its usual error, and divalent YbCl₂ by 0.4, in our tests against measurement.", "r²SCAN puts ytterbium's filled 4f states too high, so the real gap may be much wider than r²SCAN's."], "caution": "Some of these results are doubtful; see the notes after them.", "values": {"sites": {"Yb1": {"Vzz_1e21_V_per_m2": null}, "Yb2": {"Vzz_1e21_V_per_m2": null}, "Y": {"Vzz_1e21_V_per_m2": -8.48, "asymmetry": 0.23}, "B1": {"Vzz_1e21_V_per_m2": 2.66, "asymmetry": 0.01, "Vzz_axis": "along c", "isotope": "11B", "quadrupole_coupling_size_MHz": 2.61, "highest_NQR_line_MHz": 1.3}, "B2": {"Vzz_1e21_V_per_m2": 2.48, "asymmetry": 0.12, "Vzz_axis": "at 89° to its shortest bond (to O)", "isotope": "11B", "quadrupole_coupling_size_MHz": 2.44, "highest_NQR_line_MHz": 1.22}, "O1": {"Vzz_1e21_V_per_m2": 0.51, "asymmetry": 0.59, "isotope": "17O", "quadrupole_coupling_size_MHz": 0.316, "highest_NQR_line_MHz": 0.09}, "O2": {"Vzz_1e21_V_per_m2": -5.61, "asymmetry": 0.8, "isotope": "17O", "quadrupole_coupling_size_MHz": 3.47, "highest_NQR_line_MHz": 0.949}, "O3": {"Vzz_1e21_V_per_m2": -5.84, "asymmetry": 0.59, "isotope": "17O", "quadrupole_coupling_size_MHz": 3.61, "highest_NQR_line_MHz": 1.02}, "O4": {"Vzz_1e21_V_per_m2": -5.68, "asymmetry": 0.62, "isotope": "17O", "quadrupole_coupling_size_MHz": 3.52, "highest_NQR_line_MHz": 0.99}, "O5": {"Vzz_1e21_V_per_m2": -5.11, "asymmetry": 0.68, "isotope": "17O", "quadrupole_coupling_size_MHz": 3.16, "highest_NQR_line_MHz": 0.883}, "O6": {"Vzz_1e21_V_per_m2": 5.0, "asymmetry": 0.97, "isotope": "17O", "quadrupole_coupling_size_MHz": 3.1, "highest_NQR_line_MHz": 0.823}}}, "structure": {"cell": {"a": 8.052, "b": 16.019, "c": 3.565, "beta": 101.3}, "sites": [["Yb", "4b", 0, 0.11, 0], ["Yb", "4b", 0.1165, 0.3174, 0.3187], ["Y", "2a", 0.3628, 0, 0.6772], ["B", "2a", 0.7316, 0, 0.3706], ["B", "4b", 0.3045, 0.1944, 0.7547], ["O", "2a", 0.1901, 0, 0.098], ["O", "2a", 0.5567, 0, 0.2756], ["O", "4b", 0.1445, 0.175, 0.5567], ["O", "4b", 0.3178, 0.4251, 0.4195], ["O", "4b", 0.3295, 0.2676, 0.9594], ["O", "4b", 0.4398, 0.1411, 0.7424]], "relaxed_in": "r²SCAN", "starting_structure": "a guess, made by putting other elements into another crystal's structure, and relaxing or resizing it with learned potentials"}, "ground_state": {"method": "r²SCAN", "program": "dft", "energy_above_hull_meV_per_atom": 51, "magnetic_order": "none"}, "notes_on_the_results": {"notes": ["In 10²¹ V/m², Vzz comes out as +13.5 (asymmetry 0.22) at Yb1 and +6.73 (asymmetry 0.87) at Yb2. That isn't given as a value, since the f shell may be partly filled, and this calculation can't be relied on for which of its orbitals are filled.", "By Löwdin's projections, B1's p orbital along the axis of Vzz holds 0.54 electrons, and the two across it 0.64 each on average; B2's p orbital along the axis of Vzz holds 0.56 electrons, and the two across it 0.65 each on average. These counts move charge from anions to cations, so they compare only between sites with like neighbours, and to about 0.03 electron. In our tests an imbalance of under 0.2 electron followed the gradient poorly.", "Where the asymmetry is near 1, Vzz's sign and axis say little.", "The remaining notes are on the crystal's structure and ground state.", "Spin–orbit coupling takes the ground state's density of states at the Fermi level from 0.00 to 1.47 per eV per atom."]}, "run_times": {"this_property": ["r²SCAN single point with electric field gradients, 2 runs (18 atoms): 76 s (432 k-points) and 2.0 min (864 k-points) on 16 vCPUs (Intel Xeon).", "r²SCAN single point (18 atoms, 432 k-points): 34 s on 16 vCPUs (AMD EPYC).", "Together these used 62 vCPU-minutes."]}}